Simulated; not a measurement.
{"fragment": "Me-amd", "formula": "C4H9N2", "abbreviations": {"Me-amd": "N,N'-dimethylacetamidinate, C4H9N2"}, "face": "RuAl(100)", "about": "Part of a network of reactions for the thermal atomic layer deposition of RuAl on itself. The slab was cut from the crystal at rev-vdW-DF2's lattice (a = 2.993 Å), and is 8.8 Å thick, with its lowest 57% of atoms held and Al outermost. In rev-vdW-DF2 it had the lowest surface energy of 8 endings of 5 low-index faces that aren't polar, each in its smallest cell, at chemical potentials midway between those of the film's equilibria with its two neighbouring solids. In rev-vdW-DF2's tests of this slab with Cl, CO and an adatom, a finer k-mesh than the energies' moved an energy of adsorption by up to 0.02 eV (0.9%), a wider cell (where the site was the same) by 0.02 eV (0.9%), and more held layers by 0.02 eV (1.2%), where the percentages are of those energies' mean size.", "method": "Plane-wave PAW DFT. rev-vdW-DF2 made the structures and vibrations, from starts that learned potentials proposed, and r²SCAN+rVV10, optB88-vdW and RPBE are single points on those structures. optB88-vdW is close kin to rev-vdW-DF2, so their agreement shows little, and RPBE has no dispersion, so it binds large fragments too weakly. A star marks what is adsorbed. Each fragment is alone in its cell on a clean face, where a film that grows is crowded and rough. Energies are electronic, with no zero-point energy unless they say so. The slab is Al48Ru36, with its lowest 48 atoms held, in a cell of 1.07 nm² by 27.5 Å, with a dipole correction. Its k-mesh is 2×2 shifted for structures and 3×3 for energies, which are extrapolated from a Gaussian smearing of 0.2 eV. Each energy had a search for lower electronic states. rev-vdW-DF2's also tested for a magnet, and the other methods have spin only where it found one. Free molecules and solids were relaxed in rev-vdW-DF2 too, in cells and meshes of their own, and each method has one cutoff for them and the slab. Atoms count as bonded within 1.22 times the sum of their covalent radii plus 0.1 Å, and hollows of different stacking aren't told apart. Wavenumbers are with the slab held still, so by the reduced mass the stretch of a bond to one of its atoms is too low, by up to about half where that atom is much the lighter.", "search": "The learned potential PET-MAD relaxed 112 starts, which were made by docking it at random sites. It then tried 96 changes to the lowest. Another learned potential relaxed 144 more starts. DFT relaxed 2 of the proposed structures.", "known_errors": ["Against 9 binding energies of H, O and small molecules on Ru, Rh and Ir, derived from measurements, the mean absolute error was 0.33 eV (29% of the mean size) in rev-vdW-DF2, 0.49 (43%) in r²SCAN+rVV10, 0.33 (29%) in optB88-vdW and 0.29 (25%) in RPBE. In rev-vdW-DF2, all of them were too strong. RPBE's error is mostly that of NH₃ and two alkanes, which it binds too weakly or not at all. In rev-vdW-DF2, 7 differences between them of over 0.2 eV (0.61 on average) were 25% off, and 100% had the right sign. So rev-vdW-DF2 missed our pass mark (0.2 eV and 25%, with differences under 50% off and 85% right in sign). Trends between faces are barely tested. No measured case had a halogen, a precursor or a large ligand, or was on Mo or a compound.", "A random 75 early fragments were searched again, about three times as hard and from another seed. In rev-vdW-DF2 that found a state over 0.1 eV lower (3% of a mean formation energy) in 6 of them, by at most 0.8 eV. The larger ones among them had had about 50 to 65 starts on PET-MAD, where later ones have 112."], "formation_energy_eV": {"reaction": "4 CH4(g) + 2 NH3(g) → Me-amd* + 6.5 H2(g)", "rev-vdW-DF2": 2.09, "r²SCAN+rVV10": 2.67, "optB88-vdW": 1.89, "RPBE": 3.8, "range": "1.91 eV, 73% of their mean size (0.78 eV without RPBE)", "signs": "agree"}, "in_rev-vdW-DF2": {"bonded": "N to 1 Al (×2)", "bonds_to_the_slab_Å": {"N5–Al(s)": [1.97], "N11–Al(s)": [1.97]}, "own_bonds_Å": {"C1–N5": 1.46, "N5–C6": 1.34, "C6–C7": 1.51, "C6–N11": 1.34, "N11–C12": 1.46}, "bader_charge_e": -1.01, "bader_charges_e": {"C1": 0.33, "N5": -1.34, "C6": 1.01, "C7": 0.01, "N11": -1.34, "C12": 0.33}, "work_function_eV": {"clean": 3.36, "with_it": 2.66}, "largest_move_of_a_slab_atom_Å": 0.19, "poses_and_their_eV_above_it_on_the_structures_mesh": [["N to 1 Al (×2)", 0.0], ["N to 1 Al (×2)", 0.92]], "structure_Å": "C1 0.00 0.00 2.95; H2 -0.32 -0.98 3.33; H3 0.33 0.62 3.79; H4 0.88 -0.17 2.31; N5 -1.03 0.65 2.13; C6 -2.05 1.24 2.78; C7 -2.16 1.07 4.28; H8 -3.20 1.11 4.61; H9 -1.62 1.87 4.81; H10 -1.74 0.12 4.61; N11 -2.98 1.96 2.13; C12 -3.98 2.66 2.95; H13 -4.77 1.99 3.34; H14 -4.48 3.41 2.31; H15 -3.53 3.21 3.79; Al(s) -0.80 0.53 0.19; Al(s) -3.19 2.12 0.19"}, "run_times": ["a search for a fragment's poses with the learned potential PET-MAD (99 atoms): 721 s on 16 vCPUs (AMD EPYC).", "relaxations with a learned potential, and not DFT (99 atoms): 33 s on one shared H100.", "rev-vdW-DF2 relaxation of a slab, 3 runs (84 to 99 atoms): 28 to 90 s each on 16 vCPUs (AMD EPYC).", "rev-vdW-DF2 single point on a slab, with a search for lower electronic states, 3 runs (84 to 99 atoms): 16 to 222 s each on 16 vCPUs (AMD EPYC).", "r²SCAN+rVV10 single point on a slab, with a search for lower electronic states, 2 runs (84 to 99 atoms): 105 to 161 s each on 16 vCPUs (AMD EPYC).", "optB88-vdW single point on a slab, with a search for lower electronic states, 2 runs (84 to 99 atoms): 30 to 39 s each on 16 vCPUs (AMD EPYC).", "RPBE single point on a slab, with a search for lower electronic states, 2 runs (84 to 99 atoms): 25 to 30 s each on 16 vCPUs (AMD EPYC).", "rev-vdW-DF2 force constants of an adsorbate by finite differences in the DFT code, 3 runs (99 atoms): 354 to 367 s each on 16 vCPUs (AMD EPYC)."]}